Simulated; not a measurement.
{"formula": "K3MoF8", "space_group": "C2/c", "property": "Bader charges", "method": {"name": "r²SCAN+U (U = 2.7 eV on Mo), with Bader's analysis of the density", "program": "our DFT code", "known_error": "In our tests on over 100 crystals, our DFT code's and VASP's mean charges of an element differed by 0.01 e in the median, and by about 0.3 e at most, in perchlorates, where our DFT code's match a calculation with all the electrons."}, "notes": ["A Bader charge is not an oxidation state: in a salt it's usually smaller, and in an alloy it also counts how the atoms share the space.", "Our own script averages the atoms' charges, and gives any maximum of the density on a bond between two like atoms of a non-metal or metalloid to those atoms.", "The remaining notes are on the crystal's structure and ground state.", "The gap in r²SCAN+U may be too narrow, but a U on Mo or W can also open a gap in a crystal that is really a metal.", "r²SCAN+U can choose the wrong magnetic order, or give one to a crystal that really has none.", "A U can give moments to a compound with one d electron that really has none, as it does the metal SrVO₃, and VO₂, whose ions really pair."], "caution": "The crystal's structure or ground state is in some doubt; see the notes after the results.", "structure": {"cell": {"a": 12.163, "b": 6.014, "c": 12.044, "beta": 120.81}, "sites": [["K", "4a", 0, 0, 0], ["K", "8f", 0.221, 0.4893, 0.1058], ["Mo", "4e", 0, 0.433, 0.25], ["F", "8f", 0.0069, 0.382, 0.6158], ["F", "8f", 0.1078, 0.2473, 0.4071], ["F", "8f", 0.1178, 0.2566, 0.2124], ["F", "8f", 0.1657, 0.4052, 0.8434]], "relaxed_in": "r²SCAN+U (U = 2.7 eV on Mo)", "starting_structure": "a guess, made by putting other elements into another crystal's structure, and relaxing or resizing it with learned potentials"}, "values": {"mean_charges_e": {"K": 0.91, "Mo": 2.98, "F": -0.71}, "mean_basin_volumes_Å3": {"K": 19.5, "Mo": 8.7, "F": 14.5}}, "ground_state": {"method": "r²SCAN+U", "program": "our DFT code", "energy_above_hull_meV_per_atom": 0, "magnetic_order": "ferromagnetic", "kind_of_order_is_decided_in_this_method": false}, "notes_on_the_results": {"notes": ["The basins leave out 3% of the cell, where the density is under 0.001 electrons per bohr³.", "The remaining notes are on the crystal's structure and ground state.", "The magnetic order is undecided, since the lowest states are too close to rank with confidence."]}, "run_times": {"this_property": ["Our DFT code, r²SCAN+U single point with Bader charges (24 atoms, 96 k-points, spin-polarised): 53 s on 16 vCPUs (Intel Xeon)."]}}